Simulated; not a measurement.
{"material": "amorphous Ni₆₄Zr₂₀Ta₁₆", "family": "amorphous metals", "design": {"base": "Ni", "second": "Ta", "second_percent": 16, "third": "Zr", "third_percent": 20, "fourth": null, "fourth_percent": 0}, "nominal_atomic_percent": {"Ni": 64.0, "Ta": 16.0, "Zr": 20.0}, "method": "One cell of this glass, which learned potentials quenched from the melt and DFT then relaxed. One cell's values scatter about the glass's. So fast a quench leaves more disorder than a real glass has, and the composition may really crystallise or unmix. VASP then calculated the cells in r²SCAN at one k-point, without spin. A cell counts as relaxed if no force is over 0.15 eV/Å. For the moduli, our DFT code relaxed the atoms of this cell further, to a tolerance of 0.01 eV/Å, in r²SCAN at one k-point, at VASP's volume and with spin treated as in VASP. No atom moved by more than 0.03 Å. Our DFT code then relaxed the atoms again under each of six strains, at ±1%. A cell gives no moduli if an atom then moves by over 0.15 Å. One k-point is coarse for a metal, so a finer mesh could move the moduli either way. The moduli are Voigt's averages, an upper bound. Neighbours are counted within the mean of their solid-angle shells, and their means are over the atoms. The mean bond length averages each kind of bond's median. The formation energy is from the elements' crystals and molecules, whose runs had their own cutoff and k-meshes, with no correction.", "check_against_measurements": {"summary": "Against measurements on amorphous metals, this method's mean error, and its root-mean-square error in a change, were: density 3% high and 9% (31 cases); Young's modulus 9% low and 17% (58 cases, and 2 with no value). Over amorphous materials of all sorts, they were 1% high and 2% for 50 bond lengths, and 1% high and 13% for 53 coordination numbers. No formation energy or thermal conductivity was compared. Magnetisations were compared almost only for alloys rich in Fe, Co and Ni. The spins start parallel, so a dilute alloy can keep a moment here and really be no ferromagnet, as Co₄₅Y₅₅ did, with 0.12 T. Moduli for which DFT relaxed the atoms under strain, as here, weren't compared with measurements. In those that were, a learned potential proposed how the atoms shift, which relaxes them less fully, and so gives stiffer values. So this record's method is probably further below measured moduli, on average, than that comparison shows.", "properties": {"density": {"bar": "missed, with an error in a change of 9%, against a bar of 5.5% and 80% for predicting no change", "least_change_taken_as_resolved": "10%"}, "Young's modulus": {"bar": "unchecked", "least_change_taken_as_resolved": "22%"}}}, "atoms_in_the_cell": {"Ni": 64, "Ta": 16, "Zr": 20}, "density_g_per_cm3": 10.061, "youngs_modulus_gpa": 126.464, "mean_coordination": 11.92, "mean_bond_length_angstrom": 2.7, "formation_energy_ev_per_atom": -0.259, "bulk_modulus_gpa": 182.164, "shear_modulus_gpa": 45.678, "failures": [], "structure_from_the_learned_potential": {"cubic_cell_side_angstrom": 11.203, "positions_angstrom": {"Ni": [[9.816, 6.736, 9.845], [8.327, 0.602, 0.457], [5.233, 3.044, 10.057], [7.13, 0.166, 6.403], [10.163, 1.613, 5.384], [1.636, 7.337, 4.657], [7.245, 6.937, 1.49], [0.277, 11.149, 4.115], [10.53, 6.268, 3.807], [0.605, 0.515, 6.671], [10.864, 5.444, 0.49], [2.523, 7.926, 9.633], [3.626, 7.277, 2.978], [6.74, 10.349, 10.364], [1.515, 1.67, 10.583], [10.232, 1.93, 2.994], [10.842, 5.518, 7.888], [2.641, 6.432, 0.441], [4.003, 4.88, 1.796], [2.627, 0.292, 5.331], [3.582, 10.995, 0.679], [0.576, 7.733, 11.076], [4.489, 8.015, 7.965], [6.24, 2.302, 5.785], [1.296, 5.816, 9.729], [6.818, 0.29, 2.542], [3.489, 8.842, 5.605], [0.407, 9.528, 1.565], [4.884, 7.02, 0.734], [5.743, 8.261, 4.345], [4.051, 0.683, 2.782], [5.58, 10.383, 8.228], [8.369, 6.118, 7.752], [7.788, 9.409, 1.209], [7.749, 2.589, 2.045], [3.772, 2.393, 0.725], [8.624, 2.188, 6.989], [2.812, 8.689, 0.992], [11.02, 3.068, 7.18], [3.074, 4.571, 6.136], [5.262, 4.395, 5.159], [0.7, 5.138, 5.576], [7.533, 10.028, 4.274], [9.123, 8.328, 8.172], [10.759, 8.712, 3.76], [0.315, 3.557, 9.589], [2.956, 3.415, 9.638], [4.528, 1.105, 7.146], [10.773, 0.387, 0.39], [8.51, 5.259, 11.145], [2.833, 2.911, 2.881], [5.97, 6.119, 7.637], [0.964, 9.423, 5.838], [1.722, 4.403, 7.87], [10.931, 10.01, 8.099], [0.298, 4.232, 2.841], [6.764, 4.687, 9.301], [8.261, 10.518, 8.346], [7.173, 6.171, 5.405], [0.282, 7.895, 8.698], [7.188, 4.157, 6.945], [7.317, 4.009, 4.088], [7.729, 2.84, 10.709], [3.836, 2.391, 5.167]], "Ta": [[4.788, 3.575, 7.575], [9.518, 10.654, 2.499], [8.01, 1.483, 4.323], [4.516, 6.646, 5.723], [2.682, 5.103, 3.879], [4.52, 9.217, 10.213], [8.891, 4.999, 2.447], [8.288, 7.768, 3.768], [5.824, 5.993, 3.195], [9.645, 7.568, 1.272], [2.138, 1.984, 7.768], [3.905, 0.921, 9.672], [5.904, 1.149, 0.532], [9.117, 4.034, 8.871], [5.342, 2.748, 3.159], [1.077, 7.022, 2.232]], "Zr": [[6.21, 4.504, 0.679], [9.508, 9.632, 10.448], [2.806, 10.143, 7.617], [1.769, 4.08, 0.687], [2.031, 6.946, 7.234], [7.139, 7.385, 10.016], [5.16, 10.964, 4.9], [10.303, 1.142, 8.935], [6.9, 8.582, 6.742], [9.413, 4.318, 5.525], [10.309, 7.39, 6.144], [1.428, 1.021, 1.941], [10.037, 2.845, 0.542], [1.178, 2.556, 4.82], [5.394, 9.274, 1.993], [4.148, 5.852, 9.575], [6.889, 1.501, 8.692], [2.352, 9.612, 3.459], [9.541, 10.385, 5.93], [1.45, 10.225, 10.382]]}}, "structure_relaxed_by_dft": {"cubic_cell_side_angstrom": 11.184, "positions_angstrom": {"Ni": [[9.834, 6.709, 9.854], [8.302, 0.575, 0.397], [5.214, 3.054, 10.059], [7.17, 0.152, 6.379], [10.161, 1.609, 5.403], [1.683, 7.334, 4.647], [7.228, 6.93, 1.434], [0.243, 11.129, 4.102], [10.564, 6.217, 3.824], [0.637, 0.487, 6.688], [10.871, 5.419, 0.497], [2.554, 7.908, 9.652], [3.622, 7.299, 2.94], [6.778, 10.275, 10.313], [1.465, 1.688, 10.588], [10.195, 2.046, 3.061], [10.83, 5.515, 7.881], [2.647, 6.406, 0.492], [4.003, 4.836, 1.792], [2.608, 0.319, 5.277], [3.486, 11.019, 0.697], [0.587, 7.721, 11.046], [4.5, 7.979, 7.959], [6.233, 2.3, 5.766], [1.318, 5.765, 9.759], [6.779, 0.334, 2.502], [3.516, 8.867, 5.567], [0.38, 9.535, 1.558], [4.864, 7.037, 0.701], [5.742, 8.279, 4.326], [4.01, 0.672, 2.79], [5.609, 10.317, 8.194], [8.336, 6.102, 7.694], [7.791, 9.377, 1.258], [7.75, 2.578, 2.017], [3.75, 2.398, 0.755], [8.629, 2.175, 6.984], [2.816, 8.696, 0.984], [11.014, 3.078, 7.2], [3.063, 4.596, 6.113], [5.238, 4.401, 5.157], [0.722, 5.147, 5.63], [7.517, 10.058, 4.211], [9.113, 8.277, 8.161], [10.751, 8.689, 3.748], [0.279, 3.586, 9.586], [2.937, 3.457, 9.655], [4.519, 1.066, 7.122], [10.739, 0.371, 0.328], [8.506, 5.236, 11.15], [2.813, 2.899, 2.919], [5.924, 6.065, 7.53], [0.964, 9.403, 5.82], [1.728, 4.392, 7.858], [10.919, 9.966, 8.071], [0.332, 4.179, 2.832], [6.719, 4.686, 9.258], [8.268, 10.464, 8.347], [7.259, 6.168, 5.345], [0.308, 7.891, 8.678], [7.167, 4.117, 6.939], [7.272, 4.007, 4.087], [7.708, 2.782, 10.654], [3.842, 2.395, 5.156]], "Ta": [[4.751, 3.519, 7.56], [9.501, 10.712, 2.464], [8.006, 1.516, 4.292], [4.48, 6.663, 5.654], [2.64, 5.129, 3.839], [4.522, 9.244, 10.2], [8.879, 4.952, 2.477], [8.29, 7.802, 3.807], [5.824, 6.03, 3.156], [9.586, 7.488, 1.307], [2.091, 1.948, 7.878], [3.882, 0.922, 9.647], [5.835, 1.077, 0.46], [9.075, 4.033, 8.872], [5.327, 2.724, 3.114], [1.054, 7.059, 2.225]], "Zr": [[6.212, 4.478, 0.668], [9.495, 9.544, 10.446], [2.813, 10.098, 7.615], [1.751, 4.037, 0.707], [2.051, 6.935, 7.257], [7.113, 7.351, 9.958], [5.151, 10.978, 4.899], [10.236, 1.117, 8.936], [6.902, 8.569, 6.718], [9.394, 4.324, 5.574], [10.336, 7.395, 6.126], [1.362, 1.058, 1.975], [10.01, 2.796, 0.546], [1.182, 2.571, 4.886], [5.395, 9.279, 1.995], [4.162, 5.854, 9.561], [6.864, 1.473, 8.63], [2.345, 9.633, 3.431], [9.521, 10.379, 5.913], [1.454, 10.213, 10.364]]}}, "run_times": ["tight r²SCAN relaxation in our DFT code, 6 runs (100 atoms): 40 to 126 s each on 16 vCPUs (AMD EPYC).", "r²SCAN relaxations in our DFT code at a strain of each sign, 32 runs (100 atoms): 60 to 229 s each on 16 vCPUs (AMD EPYC, Intel Xeon)."]}